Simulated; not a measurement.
{"formula": "Ca3HfSi2O9", "space_group": "P2_1/c", "property": "relaxed structure and formation energy", "method": {"name": "r²SCAN", "program": "dft", "known_error": "On oxides and halides in our tests, it missed measured formation enthalpies by 0.07 eV per atom and volumes by 1% on average. Its competing phases and elements may have used any of our builds. Put on one zero, their energies agreed within 0.13 meV per atom in nine of ten, but about one magnetic run in fifty ended in another state."}, "notes": ["A learned potential took the relaxation's first steps, and DFT finished it. No distortion of lower symmetry was looked for, except any that an order of spins or orbitals brings, so the crystal may be unstable against one.", "The values with spin–orbit coupling rest on a further run, with no atom moved. All the others leave it out.", "The hull is built from a list of measured and predicted phases of these elements, in the same method. Most of those were relaxed by a learned potential and then loosely by DFT, which in a few left the potential's cell as it was.", "In our tests the cohesive energies of 22 transition metals missed by 0.4 eV per atom on average, and a compound carries its elements' errors in proportion.", "A label such as Ca1 counts that element's sites, in the structure's order.", "The formation energy is relative to fcc Ca, hcp Hf, diamond Si and O₂ molecules.", "Our list of phases has no other structure of this formula, so none was compared.", "The gap in r²SCAN is typically 20 to 30% too narrow, by our tests."], "structure": {"cell": {"a": 7.362, "b": 10.143, "c": 10.417, "beta": 91.27}, "sites": [["Ca", "4e", 0.1184, 0.1695, 0.0868], ["Ca", "4e", 0.3641, 0.0789, 0.3885], ["Ca", "4e", 0.3728, 0.6954, 0.4007], ["Hf", "4e", 0.1216, 0.562, 0.1156], ["Si", "4e", 0.1681, 0.6233, 0.6828], ["Si", "4e", 0.4011, 0.1366, 0.8077], ["O", "4e", 0.0853, 0.0035, 0.2549], ["O", "4e", 0.0929, 0.112, 0.5113], ["O", "4e", 0.1054, 0.7346, 0.2393], ["O", "4e", 0.1441, 0.6131, 0.5302], ["O", "4e", 0.3034, 0.0016, 0.7619], ["O", "4e", 0.3402, 0.6088, 0.0161], ["O", "4e", 0.3558, 0.2328, 0.2235], ["O", "4e", 0.3794, 0.1691, 0.9574], ["O", "4e", 0.384, 0.607, 0.728]], "relaxed_in": "r²SCAN", "before_relaxation": {"source": "a calculated one from the Materials Project", "space_group": "P2_1/c", "cell": {"a": 7.359, "b": 10.138, "c": 10.422, "beta": 91.28}, "sites": [["Ca", "4e", 0.1182, 0.1688, 0.0869], ["Ca", "4e", 0.3646, 0.0788, 0.3888], ["Ca", "4e", 0.3724, 0.6946, 0.4003], ["Hf", "4e", 0.121, 0.5616, 0.1154], ["Si", "4e", 0.1678, 0.6235, 0.6828], ["Si", "4e", 0.4011, 0.1363, 0.8074], ["O", "4e", 0.0843, 0.0026, 0.2561], ["O", "4e", 0.0921, 0.1117, 0.5112], ["O", "4e", 0.1053, 0.7337, 0.2378], ["O", "4e", 0.144, 0.6111, 0.5303], ["O", "4e", 0.3033, 0.0015, 0.7606], ["O", "4e", 0.3387, 0.6093, 0.0163], ["O", "4e", 0.356, 0.2328, 0.2234], ["O", "4e", 0.3792, 0.1682, 0.9573], ["O", "4e", 0.3837, 0.6069, 0.7278]]}}, "values": {"formation_energy_eV_per_atom": -3.416, "energy_above_hull_meV_per_atom": 0, "cohesive_energy_eV_per_atom": 6.58, "band_gap_eV": 5.38, "gap_is_direct": false, "least_direct_gap_eV": 5.52, "density_g_per_cm3": 4.26, "volume_Å3_per_atom": 12.96, "magnetic_order": "none", "formation_energy_with_spin_orbit_eV_per_atom": -3.415, "band_gap_with_spin_orbit_eV": 5.38, "least_direct_gap_with_spin_orbit_eV": 5.52, "dimensions_of_bonding": 3, "is_polar": false, "nearest_neighbours_Å": {"Si–O": 1.6, "Hf–O": 1.99, "Ca–O": 2.32}, "neighbours": {"Ca1": "7 O (6 at 2.32 to 2.56 and 1 at 2.93 Å)", "Ca2": "8 O (7 at 2.32 to 2.66 and 1 at 3.05 Å) and 1 Si at 3.02 Å", "Ca3": "7 O at 2.34 to 2.70 Å", "Hf": "6 O at 1.99 to 2.18 Å [HfO₆ octahedron, angles 79 to 103°]", "Si1 and Si2": "4 O at 1.60 to 1.66 Å [SiO₄ tetrahedron, angles 99 to 117°]", "O1 and O3": "1 Si at 1.62 to 1.63 Å, 1 Hf at 2.14 to 2.18 Å (Si–O–Hf 119 to 143°) and 2 Ca at 2.45 to 2.59 Å", "O2": "2 Hf at 2.08 and 2.10 Å (101° apart) and 2 Ca at 2.36 and 2.42 Å", "O4 and O8": "1 Si at 1.60 Å and 3 Ca (2 at 2.33 to 2.37 and 1 at 2.66 to 2.93 Å)", "O5": "1 Si at 1.61 Å, 1 Hf at 2.11 Å (Si–O–Hf 138°) and 2 Ca at 2.51 and 3.05 Å", "O6": "1 Hf at 1.99 Å and 3 Ca (1 at 2.33, 1 at 2.34 and 1 at 2.39 Å)", "O7": "1 Si at 1.62 Å and 3 Ca (2 at 2.32 and 1 at 2.43 Å)", "O9": "2 Si at 1.66 Å (146° apart) and 2 Ca at 2.53 and 2.70 Å"}, "shortest_distances_of_other_pairs_Å": {"Si–Si": 3.17, "Hf–Hf": 3.23, "Hf–Si": 3.28, "Ca–Hf": 3.32, "Ca–Ca": 3.43}, "lowest_mixture_of_other_formulas": [{"formula": "Ca8Si5O18", "space_group": "Pbcn", "share_of_atoms": 0.689, "formation_energy_eV_per_atom": -3.312, "structure_is_from": "the Materials Project"}, {"formula": "HfO2", "space_group": "P2_1/c", "share_of_atoms": 0.2, "formation_energy_eV_per_atom": -3.802, "structure_is_from": "the Materials Project"}, {"formula": "CaSiO3", "space_group": "P-1", "share_of_atoms": 0.111, "formation_energy_eV_per_atom": -3.277, "structure_is_from": "the Materials Project"}], "energy_above_that_mixture_meV_per_atom": -9}, "measured": ["Measured: volume 12.97 Å³/atom (diffraction)."], "notes_on_the_results": {"notes": ["Through its 7 O, Ca1 shares edges with 5 Ca, 1 Hf and 1 Si, and corners with 1 Ca, 2 Hf and 4 Si. Through its 8 O, Ca2 shares edges with 6 Ca, 3 Hf and 3 Si. Through its 7 O, Ca3 shares edges with 5 Ca, 1 Hf and 2 Si, and corners with 1 Ca, 1 Hf and 3 Si. Through its 6 O, Hf shares edges with 5 Ca and 1 Hf, and corners with 3 Ca and 3 Si. Through its 4 O, Si1 shares edges with 3 Ca, and corners with 3 Ca, 2 Hf and 1 Si (Si–O–Si 146°). Through its 4 O, Si2 shares edges with 3 Ca, and corners with 4 Ca, 1 Hf and 1 Si (Si–O–Si 146°).", "The relaxed crystal is itself among the listed phases, one from the Materials Project, and the Materials Project or the COD lists a sample in its space group.", "No moments survive from a start with parallel spins.", "The band gap is indirect, from a point near k = (0.5, 0.22, 0) to Γ. The least direct gap lies at Γ. Here k is in the reciprocal axes of the conventional cell."]}, "run_times": {"relaxation_and_ground_state": ["The learned potential PET-MAD, first guess at the structure, which DFT may not use (60 atoms): 22 s on 4 vCPUs (AMD EPYC).", "r²SCAN single point (60 atoms, 12 k-points, spin-polarised): 49 s on 4 vCPUs (Intel Xeon 6975P-C).", "r²SCAN single point (60 atoms, 54 k-points): 3 s on one H100 GPU.", "r²SCAN single point (60 atoms, 12 k-points): 11 s on 16 vCPUs (AMD EPYC).", "r²SCAN relaxation (60 atoms, 12 k-points, 5 steps): 1.8 min on 4 vCPUs (Intel Xeon Platinum 8259CL).", "r²SCAN single point with band energies (60 atoms, 12 k-points, bands at 60 k-points): 4 s on one H100 GPU.", "r²SCAN single point with band energies (60 atoms, 12 k-points, bands at 14 k-points): 47 s on 4 vCPUs (Intel Xeon 6975P-C).", "r²SCAN+SOC single point with band energies (60 atoms, 12 k-points, bands at 15 k-points): 5 s on one H100 GPU.", "Together these used 18 vCPU-minutes and 13 s of an H100."]}}